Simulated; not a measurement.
{"formula": "SnWF5", "space_group": "C2/c", "property": "band gap and magnetic moments under pressure", "method": {"name": "r²SCAN+U (U = 3 eV on W), from cells of slightly less and more volume with the shape and atoms relaxed, at 0 K", "program": "dft", "known_error": "In our tests of r²SCAN on nine mostly stiff crystals without moments, the gap's dE/d ln V was on average 1.0 eV from the measured one and its dE/dP 7 meV per GPa, though a soft crystal's error per GPa can be many times that, and those tests say nothing of a magnet's slopes."}, "notes": ["The slopes leave out spin–orbit coupling, which can change them.", "The remaining notes are on the crystal's structure and ground state.", "The gap in r²SCAN+U may be too narrow, but a U on Mo or W can also open a gap in a crystal that is really a metal.", "The magnetic orders were compared without spin–orbit coupling, which is strong on W, and can change which is lowest.", "r²SCAN+U can choose the wrong magnetic order, or give one to a crystal that really has none."], "caution": "Some of these results are doubtful; see the notes after them.", "values": {"gap_slope_with_pressure_meV_per_GPa": -3.2, "gap_slope_with_log_volume_eV": 0.07, "least_direct_gap_slope_with_log_volume_eV": 0.08, "log_moment_slope_with_log_volume": 0.01, "hydrostatic_bulk_modulus_GPa": 23.4}, "structure": {"cell": {"a": 7.328, "b": 7.506, "c": 7.778, "beta": 97.89}, "sites": [["Sn", "4e", 0, 0.4608, 0.25], ["W", "4a", 0, 0, 0], ["F", "4e", 0, 0.8979, 0.25], ["F", "8f", 0.1036, 0.2346, 0.1218], ["F", "8f", 0.2745, 0.0698, 0.5091]], "relaxed_in": "r²SCAN+U (U = 3 eV on W)", "starting_structure": "a calculated one from the Alexandria database"}, "ground_state": {"method": "r²SCAN+U", "program": "dft", "energy_above_hull_meV_per_atom": 25, "band_gap_eV": 3.06, "band_gap_with_spin_orbit_eV": 3.01, "magnetic_order": "antiferromagnetic"}, "notes_on_the_results": {"notes": ["With 2% less and more volume (steps of 0.02 in ln V), and the shape and atoms relaxed, in the same magnetic order, the pressure changes by +0.51 and −0.42 GPa, which is a bulk modulus of 23.4 GPa. Each 1% of volume changes a by 0.58%, b by 0.38% and c by 0.08%, and the angles too.", "The r²SCAN+U gap changes by 0 meV when squeezed and by +3 meV when stretched, so dE/d ln V is 0.07 eV and dE/dP is −3.2 meV per GPa. The two sides differ, so that slope is rough.", "The least direct gap changes by 0 meV when squeezed and by +3 meV when stretched, so its dE/d ln V is 0.08 eV and its dE/dP is −3.3 meV per GPa. The two sides differ, so that slope is rough.", "The integral of the spin density's size, which is 0.43 μB per atom, changes by −0.03% when squeezed and by +0.02% when stretched, so d ln m/d ln V is 0.01.", "A small strain leads to a lower energy, so the structure may be unstable, and these results are for it with its symmetry kept.", "A slope of under 1 eV in the volume is within the method's error, so even its sign is unsure.", "The remaining notes are on the crystal's structure and ground state.", "The crystal's relaxation moved far from the starting structure.", "The lowest calculated mixture of competing phases rests on the fitted energy of W, with which that metal's compounds are usually off by 0.1 eV for each of its atoms, and seldom by over 0.3. Alloys and other metal-rich compounds of W are left out in r²SCAN+U, and one of them might lower the mixture."]}, "run_times": {"this_property": ["r²SCAN+U relaxation in a fixed cell, 9 runs (28 atoms, 90 k-points, spin-polarised): from 26 s (2 steps) to 54 s (5 steps) on 16 vCPUs (AMD EPYC), summing to 6.2 min.", "r²SCAN+U single point with band energies, 3 runs (28 atoms, 90 k-points, bands at 36 k-points, spin-polarised): 26 to 36 s each on 16 vCPUs (AMD EPYC), summing to 96 s.", "Together these used 2.1 vCPU-hours."]}}